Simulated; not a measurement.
{"formula": "SrRuO4", "space_group": "I4_1/amd", "property": "Mössbauer parameters", "of": {"nucleus": "99Ru"}, "method": {"name": "r²SCAN", "program": "dft", "known_error": "In our tests its isomer shifts missed 11 measured ones by 0.06 mm/s on average, of a range of 1.9."}, "notes": ["The parameters are for atoms at rest. Velocities are for the γ ray of 89.4 keV. The coupling is eQVzz, for the excited level's tabulated quadrupole moment Q of +231 mb (Stone, IAEA, INDC(NDS)-0833, 2021).", "The hyperfine field rests on the calculated magnetic order, leaves out its orbital and dipolar parts, which can be as large, and isn't given as a value. In our tests on two oxides, with parallel spins, it was 0.9 and 2.9 times the measured one.", "The isomer shift is against Ru metal, from the density at the nucleus by a straight line that is fitted to the measured shifts of 11 sites. Four of those are complex ions, which we calculated in salts of our own choice. We haven't compared this nucleus's calculated couplings with measured ones.", "The gradients are those of the magnetic state, whose order, uneven filling of the orbitals or slight distortion can give a site a gradient or an asymmetry that the structure's symmetry forbids.", "The gradient at Ru depends on how its open d shell is filled, which spin–orbit coupling, left out here, can change. In our tests on four salts of Fe with nearly degenerate d orbitals, the splittings were mostly 1.6 to 3 times too large.", "The remaining notes are on the crystal's structure and ground state.", "r²SCAN can choose the wrong magnetic order, or give one to a crystal that really has none."], "caution": "The crystal's structure or ground state is in some doubt; see the notes after the results.", "values": {"sites": {"Ru": {"isomer_shift_mm_per_s": 0.46, "quadrupole_coupling_mm_per_s": -0.43, "Vzz_1e21_V_per_m2": -5.54, "asymmetry": 0, "Vzz_axis": "along c", "contact_hyperfine_field_T": null}}}, "structure": {"origin_choice": 2, "cell": {"a": 7.677, "c": 6.76}, "sites": [["Sr", "4a", 0, 0.75, 0.125], ["Ru", "4b", 0, 0.25, 0.375], ["O", "16h", 0, 0.0707, 0.2106]], "relaxed_in": "r²SCAN", "starting_structure": "a calculated one from the Alexandria database"}, "ground_state": {"method": "r²SCAN", "program": "dft", "energy_above_hull_meV_per_atom": 28, "magnetic_order": "antiferromagnetic"}, "notes_on_the_results": {"notes": ["At Ru the calculation gives a contact hyperfine field of size 24.9 T.", "By Löwdin's projections, Ru's d orbitals hold 5.95 electrons, and dxy + dx²−y² − (dxz + dyz)/2 − dz² is +0.02, with z along the axis of Vzz. These counts move charge from anions to cations, so they compare only between sites with like neighbours, and to about 0.03 electron. A positive imbalance makes Vzz more positive, but uneven p orbitals, which aren't counted, often outweigh it.", "The remaining notes are on the crystal's structure and ground state.", "The crystal lies 28 meV per atom above another structure of this formula, one from our own calculations in space group I4_1/a.", "Without a U, the gap in r²SCAN of a compound with moments on an open d shell can be several times too narrow.", "The ground state leaves out spin–orbit coupling, which is strong on Ru, and can change or remove the moments, and with them the order and any gap."]}, "run_times": {"this_property": ["r²SCAN single point with electric field gradients (12 atoms, 192 k-points, spin-polarised): 46 s on 4 vCPUs (AMD EPYC).", "r²SCAN single point (12 atoms, 192 k-points, spin-polarised): 48 s on 4 vCPUs (AMD EPYC).", "Together these used 6.3 vCPU-minutes."]}}